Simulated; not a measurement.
{"formula": "K2Na3TlBr6", "space_group": "C2/m", "property": "band gap", "method": {"name": "HSE06, without phonons or spin–orbit coupling, but for the values that name the coupling", "program": "dft", "known_error": "In our tests on ten halides of Tl or Pb, HSE06 without spin–orbit coupling missed the measured gap by 0.3 eV on average, either way."}, "notes": ["HSE06's band edges were sought on its k-mesh, at points where the ground state's bands lie at or near their edges, and where its own levels pointed to a narrower gap. So a place that symmetry doesn't fix is usually taken from those bands, and is only rough.", "The change that spin–orbit coupling makes to the gap is from HSE06 made self-consistent with it.", "In our tests on five halides of Tl or Pb, HSE06's gap with the coupling was 0.4 to 1.0 eV narrower than the measured one.", "Coordinates of k are in the reciprocal axes of the conventional cell."], "values": {"band_gap_eV": 4.35, "gap_type": "indirect", "valence_top_at": "near k = (1, 0.13, −0.5)", "conduction_bottom_at": "zone-boundary point k = (0.5, 0.5, 0)", "least_direct_gap_eV": 4.61, "least_direct_gap_at": "zone-boundary point k = (1, 0, −0.5)", "band_gap_with_spin_orbit_eV": 4.1, "least_direct_gap_with_spin_orbit_eV": 4.27}, "structure": {"cell": {"a": 19.345, "b": 4.361, "c": 8.908, "beta": 104.99}, "sites": [["K", "4i", 0.3344, 0, 0.1706], ["Na", "2a", 0, 0, 0], ["Na", "4i", 0.3336, 0, 0.6698], ["Tl", "2c", 0, 0, 0.5], ["Br", "4i", 0.1613, 0, 0.0955], ["Br", "4i", 0.174, 0, 0.5665], ["Br", "4i", 0.4932, 0, 0.7701]], "relaxed_in": "r²SCAN+rVV10", "starting_structure": "a calculated one from the Alexandria database"}, "ground_state": {"method": "r²SCAN+rVV10", "program": "dft", "energy_above_hull_meV_per_atom": 19, "band_gap_eV": 3.84, "band_gap_with_spin_orbit_eV": 3.58, "magnetic_order": "none"}, "run_times": {"this_property": ["HSE06 single point with band energies, 2 runs (12 atoms, 15 k-points): 7 s (bands at 7 k-points) and 7 s (bands at 4 k-points) on 16 vCPUs (AMD EPYC).", "HSE06+SOC single point with band energies (12 atoms, 15 k-points, bands at 4 k-points): 40 s on 16 vCPUs (AMD EPYC).", "Together these used 14 vCPU-minutes."]}}